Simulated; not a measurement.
{"formula": "Na3VB6O13", "space_group": "P2_12_12_1", "property": "each d shell's own U and V, and the gap and moments with them", "method": {"name": "linear response for U and V, starting from the crystal as relaxed in r²SCAN", "program": "dft", "settings": {"element": "V"}, "run_in": "PBEsol+U+V", "as_run": ["The DFT code calculated U and V by linear response in PBEsol, without spin and with no atom moved, and repeated that until they were self-consistent."], "by_quantity": ["band gap: PBEsol with its own U and V"], "in_general": "U, the repulsion within a d shell, and V, that with the ligands' p shells, come from their occupations' response to shifted levels, self-consistently in PBEsol, on the ground state's structure and magnetic order. A U belongs to its functional and orbitals, here the 2+ ions'. Gaps missed measured ones by 0.7 eV on average. A 3d oxide's valence top can be falsely O p, as in LiCoO₂. The DFT code calculates the states, their responses and each U and V. Our own scripts take means, gaps and orbitals' shares from its outputs, and the middle of any V that it gives only as a range.", "caveats": ["U and V are calculated, but the orbitals on which they act were chosen here partly for giving gaps nearer to some measured ones, perhaps including this crystal's."]}, "notes": ["The DFT code calculated U and V by linear response in PBEsol, without spin and with no atom moved, and repeated that until they were self-consistent."], "structure": {"cell": {"a": 7.657, "b": 10.181, "c": 12.463}, "sites": [["Na", "4a", 0.1306, 0.0046, 0.0196], ["Na", "4a", 0.2326, 0.291, 0.2638], ["Na", "4a", 0.243, 0.7261, 0.2621], ["V", "4a", 0.0502, 0.989, 0.7466], ["B", "4a", 0.0327, 0.6299, 0.0778], ["B", "4a", 0.033, 0.3707, 0.0767], ["B", "4a", 0.094, 0.0014, 0.2741], ["B", "4a", 0.1972, 0.2739, 0.5056], ["B", "4a", 0.1997, 0.7261, 0.5047], ["B", "4a", 0.2258, 0.5015, 0.9424], ["O", "4a", 0.0259, 0.8439, 0.8027], ["O", "4a", 0.0293, 0.1174, 0.3111], ["O", "4a", 0.0436, 0.0992, 0.8432], ["O", "4a", 0.0353, 0.8846, 0.3138], ["O", "4a", 0.1066, 0.8395, 0.497], ["O", "4a", 0.1117, 0.5003, 0.0414], ["O", "4a", 0.1138, 0.1574, 0.4916], ["O", "4a", 0.122, 0.5169, 0.8442], ["O", "4a", 0.1561, 0.3856, 0.4484], ["O", "4a", 0.1663, 0.7285, 0.0761], ["O", "4a", 0.1696, 0.2737, 0.0794], ["O", "4a", 0.1746, 0.6207, 0.4372], ["O", "4a", 0.2243, 0.0013, 0.1978]], "relaxed_in": "r²SCAN", "starting_structure": "a measured one from the Crystallography Open Database"}, "values": {"mean_U_by_linear_response_in_eV": 6.21, "mean_V_to_the_ligands_by_linear_response_in_eV": 1.51, "band_gap_by_PBEsol+U+V_in_eV": 4.73, "largest_moment_of_an_atom_by_PBEsol+U+V_in_μB": 0, "d_share_of_the_valence-band_top_by_PBEsol+U+V_in_%": 0}, "notes_on_the_results": {"notes": ["U: V 6.21 eV. V: V–O 1.60 eV at 1.65 Å and 1.29 eV at 1.83 Å, with 1.55 eV at lengths between.", "Raising the d levels of one V atom drives electrons out of its shell at 0.456 per eV with the potential held, and at 0.122 once the other electrons have responded. U is roughly the difference of those two rates' reciprocals.", "Occupations of the natural d orbitals, out of 1: V, 3.14 electrons, 0.39, 0.35, 0.29 × 2, 0.25 of each spin.", "Band gap: U and V give 4.73 eV, the same U alone gives 3.92 eV, and plain PBEsol gives 3.48 eV.", "Within 0.3 eV of the k-mesh's band edges, the valence band is 99% O p, and the conduction band 70% V d and 23% O p. Here d is counted on the 2+ ions' orbitals."]}, "run_times": {"this_calculation": ["PBEsol+U+V self-consistent Hubbard parameters by DFPT with ground states and bands (92 atoms, 2 k-points, 2-point q-mesh): 31 min on 60 vCPUs (AMD EPYC)."]}}